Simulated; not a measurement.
{"formula": "Ba2CuAuN", "space_group": "P2_1/m", "property": "band gap", "method": {"name": "HSE06, without phonons or spin–orbit coupling, but for the values that name the coupling", "program": "dft", "known_error": "In our tests HSE06 closed several narrow gaps, of up to 0.3 eV, and an optical one of 0.75 eV. A zero can also be false where the real crystal has a lower symmetry."}, "notes": ["The calculation keeps the crystal's symmetry, so it could miss a gap that needs orbitals or charges to order, or atoms to pair."], "values": {"band_gap_eV": 0.0, "band_gap_with_spin_orbit_eV": 0.0}, "structure": {"cell": {"a": 6.828, "b": 4.261, "c": 9.123, "beta": 109.03}, "sites": [["Ba", "2e", 0.1836, 0.25, 0.3721], ["Ba", "2e", 0.2185, 0.25, 0.9669], ["Cu", "2e", 0.5366, 0.25, 0.7464], ["Au", "2e", 0.6761, 0.25, 0.3096], ["N", "2e", 0.822, 0.25, 0.8333]], "relaxed_in": "r²SCAN+rVV10", "starting_structure": "a calculated one from the Alexandria database"}, "ground_state": {"method": "r²SCAN+rVV10", "program": "dft", "energy_above_hull_meV_per_atom": 74, "band_gap_eV": 0.0, "band_gap_with_spin_orbit_eV": 0.0, "magnetic_order": "none"}, "notes_on_the_results": {"notes": ["When HSE06 is made self-consistent with spin–orbit coupling, there is still no gap."]}, "run_times": {"this_property": ["HSE06 single point with band energies (10 atoms, 60 k-points, bands at 8 k-points): 37 s on 16 vCPUs (Intel Xeon).", "HSE06 single point (10 atoms, 60 k-points): 27 s on 16 vCPUs (Intel Xeon).", "r²SCAN+SOC single point with band energies (10 atoms, 120 k-points, with a search for the band edges over many further k-points): 26 s on 16 vCPUs (Intel Xeon).", "HSE06+SOC single point with band energies (10 atoms, 60 k-points, bands at 2 k-points): 3.7 min on 32 vCPUs (Intel Xeon).", "r²SCAN single point (10 atoms, 36 k-points): 13 s on 4 vCPUs (Intel Xeon).", "r²SCAN single point (10 atoms, 360 k-points): 16 s on 16 vCPUs (Intel Xeon).", "r²SCAN single point with band energies (10 atoms, 180 k-points, bands at 272 k-points): 17 s on 16 vCPUs (Intel Xeon).", "Together these used 2.5 vCPU-hours."]}}